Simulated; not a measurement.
{"formula": "Ag2InGaTe4", "space_group": "I-4", "property": "surface energy and band edges", "of": {"face": "(0 0 1)", "terminations": ["half a plane of Te, with AgGa at 1.49 Å beneath it as cut", "half a plane of Te, with AgIn at 1.62 Å beneath it as cut"]}, "method": {"name": "r²SCAN+rVV10 on a slab, with HSE06 for the band edges that are marked so", "program": "dft", "known_error": "In our tests on ten faces, ionisation energies were on average 0.4 eV off in HSE06 and 0.8 in r²SCAN, and up to 1.1 and 1.7 too low (MgO), and seven faces' affinities 0.3 and 0.4 eV off on average, and up to 0.9 and 1.2; the surface energy is untested."}, "notes": ["Those differ slightly, which adds to the error of any difference between the runs, and can by itself fail a check.", "The cut leaves half of one plane on each side, and a face that ends in a whole plane can have very different values.", "The cut breaks 4.9 Ag–Te (2.76 to 2.78 Å), 2.4 Ga–Te (2.63 Å) and 2.4 In–Te (2.80 Å) bonds per nm², for the two new faces together.", "The slab's two sides differ, so its energy and stress are their means, and any pair of numbers is in the order of the terminations.", "The slab is bare and stoichiometric. A learned potential (PET-OMat) chose its cut and starting positions, from which r²SCAN+rVV10 relaxed it, with its middle held. A reconstruction may have been missed.", "The remaining notes are on the crystal's structure and ground state.", "r²SCAN+rVV10 puts Cu's and Ag's filled d levels too high, so such a compound's gap is typically 0.6 to 1.1 eV too narrow, and can close.", "With spin–orbit coupling a gap in r²SCAN+rVV10 is usually too narrow, so it needn't be nearer the real one than the gap without."], "caution": "Some of these results are doubtful; see the notes after them.", "values": {"mean_surface_energy_J_per_m2": 0.58, "ionisation_energy_eV": [4.87, 4.71], "electron_affinity_eV": [4.19, 4.02], "ionisation_energy_hse06_eV": [5.06, 4.9], "electron_affinity_hse06_eV": [3.93, 3.76], "mean_tensile_surface_stress_averaged_over_directions_N_per_m": 0.7, "outer_atoms_move_out_from_slab_middle_A": [{"Te": {"least": -0.17, "greatest": -0.01}}, {"Te": -0.06}]}, "structure": {"cell": {"a": 6.398, "c": 12.418}, "sites": [["Ag", "2a", 0, 0, 0], ["Ag", "2c", 0, 0.5, 0.25], ["In", "2b", 0, 0, 0.5], ["Ga", "2d", 0, 0.5, 0.75], ["Te", "8g", 0.2373, 0.2573, 0.8697]], "relaxed_in": "r²SCAN+rVV10", "starting_structure": "a calculated one from the Materials Project", "slab": {"atoms": 64, "thickness_A": 24.8, "surface_cell": {"a": 6.4, "b": 12.8, "gamma": 90.0}}}, "ground_state": {"method": "r²SCAN+rVV10", "program": "dft", "energy_above_hull_meV_per_atom": 2, "magnetic_order": "none"}, "notes_on_the_results": {"notes": ["Relaxing forms new Ag–Ga bonds of 2.75 Å.", "It moves In atoms by up to 1.9 Å, so the values are of a face that has rearranged, and may no longer end as it was cut.", "The values leave out spin–orbit coupling, which takes the crystal's gap from 0.69 to 0.50 eV, and can move both band edges.", "Another cut of this face gives 0.61 J/m², as the mean of its two sides.", "Another cut of this face, which the learned potential puts about as low or lower, wasn't calculated to the end or failed a check."]}, "run_times": {"this_property": ["The learned potential PET-OMat, first guess at the structure, which DFT may not use (8 atoms): 6 s on 4 vCPUs (AMD EPYC).", "The learned potential PET-OMat, screening and relaxations of candidate slabs, 3 runs (at most 128 atoms): from 43 s (1 face) to 5.3 min (14 faces) on 16 vCPUs, summing to 7.4 min.", "r²SCAN+rVV10 single point, 28 runs: from 19 s (16 atoms, 96 k-points) to 2.9 min (64 atoms, 36 k-points, cell with vacuum) on 16 vCPUs, summing to 30 min.", "r²SCAN+rVV10 single point, 3 runs (8 atoms): from 27 s (128 k-points) to 36 s (150 k-points) on 4 vCPUs (AMD EPYC), summing to 94 s.", "r²SCAN+rVV10 relaxation in a fixed cell, 9 runs (cell with vacuum): from 40 s (24 atoms, 12 k-points, 5 steps) to 3.5 min (48 atoms, 8 k-points, 14 steps) on 16 vCPUs, summing to 15 min.", "r²SCAN+rVV10 single point with band energies, 4 runs (cell with vacuum): from 90 s (32 atoms, 20 k-points, bands at 20 k-points) to 4.7 min (64 atoms, 15 k-points, bands at 17 k-points) on 16 vCPUs (AMD EPYC), summing to 9.9 min.", "r²SCAN+rVV10 single point with band energies (8 atoms, 75 k-points, bands at 1 k-point): 12 s on 4 vCPUs (AMD EPYC).", "HSE06 single point (8 atoms, 75 k-points): 14 s on 16 vCPUs (AMD EPYC).", "HSE06 single point, 4 runs: from 1.9 min (8 atoms, 75 k-points) to 19 min (24 atoms, 9 k-points, cell with vacuum) on 16 vCPUs, summing to 41 min.", "HSE06 single point, 2 runs (48 atoms, cell with vacuum): 30 min (4 k-points) and 43 min (6 k-points) on 32 vCPUs (AMD EPYC).", "r²SCAN+rVV10 relaxation in a fixed cell (64 atoms, 9 k-points, cell with vacuum, 14 steps): 84 min on 16 vCPUs (AMD EPYC).", "r²SCAN+rVV10 single point (64 atoms, 16 k-points, cell with vacuum): 14 min on 16 vCPUs (AMD EPYC).", "r²SCAN+rVV10 single point with band energies (64 atoms, 16 k-points, bands at 14 k-points, cell with vacuum): 40 min on 16 vCPUs (AMD EPYC).", "Together these used 104 vCPU-hours.", "These runs were for 6 cuts of its faces together."]}}